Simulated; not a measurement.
{"formula": "Cs2RbKBr4", "space_group": "P2/m", "property": "orbital make-up of the electronic states", "method": {"name": "r²SCAN+rVV10, with Löwdin's projections of the states", "program": "our DFT code", "known_error": "In our tests on 61 crystals, our DFT code and VASP agreed within 0.05 eV on a centre and 1 point on a share nine times in ten, but another choice of orbitals often changes a share by 10 to 60% of itself, and typically moves a centre by 0.1 eV, or by 0.3 for an early metal's d and 0.7 for a metal's p."}, "notes": ["Our DFT code projects the states on free atoms' orbitals, made orthogonal by Löwdin's method, and our own script averages over energy, so counts and shares are approximate.", "A shell's centre is the mean energy of the middle 80% of its filled states, over all its element's atoms, and its marks are the means around their 10% and 90% points. Its count includes its share of the bonds, so a formally empty shell has one too.", "Energies are from the valence-band top, and states are counted down to −17 eV. A shell may have gaps between its marks, so its centre is a mean and needn't be a level. Weight in a distant band can pull a mark far out, and the centre too.", "The shares of the highest filled and the lowest empty state are means over any states that are degenerate with them. Those within 0.3 eV can differ, since a flatter band nearby can outweigh that state.", "The empty d shell of Cs isn't projected on, so the other atoms' shares take in part of that weight.", "These states are calculated without spin–orbit coupling, which would split Br 4p, Cs 5p and Rb 4p.", "The remaining notes are on the crystal's structure and ground state.", "The gap of a halide in r²SCAN+rVV10 is typically 25 to 35% too narrow, by our tests."], "caution": "Some of these results are doubtful; see the notes after them.", "values": {"filled_shells": {"Cs 5p": {"electrons_per_atom": 6.0, "centre_eV": -6.33, "lower_mark_eV": -6.5, "upper_mark_eV": -6.2}, "Rb 4p": {"electrons_per_atom": 6.0, "centre_eV": -8.64, "lower_mark_eV": -8.7, "upper_mark_eV": -8.6}, "K 3p": {"electrons_per_atom": 6.0, "centre_eV": -11.51, "lower_mark_eV": -11.7, "upper_mark_eV": -11.5}, "Br 4p": {"electrons_per_atom": 5.8, "centre_eV": -0.36, "lower_mark_eV": -0.7, "upper_mark_eV": -0.1}}, "shares_within_0.3_eV_of_the_valence_band_top_percent": {"Br 4p": 97, "the rest": 3}, "shares_within_0.3_eV_of_the_conduction_band_bottom_percent": {"Br 4p": 2, "the rest": 98}, "shares_of_the_highest_filled_state_percent": {"Br 4p": 98, "the rest": 2}, "shares_of_the_lowest_empty_state_percent": {"the rest": 100}}, "structure": {"cell": {"a": 8.479, "b": 4.893, "c": 8.59, "beta": 109.18}, "sites": [["Cs", "1a", 0, 0, 0], ["Cs", "1e", 0.5, 0.5, 0], ["Rb", "1f", 0, 0.5, 0.5], ["K", "1g", 0.5, 0, 0.5], ["Br", "2m", 0.2492, 0, 0.7296], ["Br", "2n", 0.2635, 0.5, 0.2738]], "relaxed_in": "r²SCAN+rVV10", "starting_structure": "a calculated one from the Alexandria database"}, "ground_state": {"method": "r²SCAN+rVV10", "program": "our DFT code", "energy_above_hull_meV_per_atom": 30, "magnetic_order": "none"}, "notes_on_the_results": {"notes": ["The highest energy at which Cs 5p holds most of the states is −6.15 eV, and the next band begins 5.15 eV above that. The highest energy at which Rb 4p holds most of the states is −8.55 eV, and the next band begins 1.95 eV above that. The highest energy at which K 3p holds most of the states is −11.45 eV, and the next band begins 2.75 eV above that.", "The rest of the states lies in shells that aren't named, such as most elements' outer s, or in no orbital, as between the atoms. At the conduction-band bottom it is so large that the named shells are a poor description. Most metals' empty p shells aren't projected on, so their neighbours' counts and shares take in part of that weight."]}, "run_times": {"this_property": ["Our DFT code, r²SCAN+rVV10 single point with density of states (8 atoms, 45 k-points, 588-point k-mesh for the density of states): 13 s on 16 vCPUs (AMD EPYC)."]}}